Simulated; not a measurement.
{"fragment": "CH3O", "formula": "CH3O", "covered_by": "CH2CHCH2*, 3 in the cell, or 2.8 a nm²", "face": "Rh(211)", "about": "Part of a network of reactions for the thermal atomic layer deposition of Rh on itself. The slab was cut from the crystal at rev-vdW-DF2's lattice (a = 3.811 Å), and is 8.4 Å thick, with its lowest 50% of atoms held. It has (111) terraces three atoms wide, between (100) steps. In rev-vdW-DF2's tests of this slab with Cl, CO and an adatom, a finer k-mesh than the energies' moved an energy of adsorption by up to 0.02 eV (1.3%), a wider cell (where the site was the same) by 0.006 eV (0.4%), and more held layers by 0.03 eV (1.7%), where the percentages are of those energies' mean size. The clean slab has no moment in rev-vdW-DF2, but r²SCAN+rVV10 has a magnetic state that is 2 meV an atom lower, which isn't used.", "method": "Plane-wave PAW DFT in our DFT code. rev-vdW-DF2 made the structures and vibrations, from starts that learned potentials proposed, and r²SCAN+rVV10, optB88-vdW and RPBE are single points on those structures. optB88-vdW is close kin to rev-vdW-DF2, so their agreement shows little. RPBE has no dispersion, so it binds large fragments too weakly, to the slab and to each other. A star marks what is adsorbed. Energies are electronic, with no zero-point energy unless they say so. PET-MAD ran with D3 dispersion. The slab is Rh72, with its lowest 36 atoms held, in a cell of 1.07 nm² by 25 Å, with a dipole correction. Its k-mesh is 2×2 shifted for structures and 3×3 for energies, which are extrapolated from a Gaussian smearing of 0.2 eV. Each energy had a search for lower electronic states. rev-vdW-DF2's also tested for a magnet, and the other methods have spin only where it found one. In a bond or a structure the slab's atoms are marked (s) and the layer's (l), and z is from the slab's highest atom under the layer alone. Atoms count as bonded within 1.22 times the sum of their covalent radii plus 0.1 Å, and hollows of different stacking aren't told apart. Wavenumbers are with the slab held still, so by the reduced mass the stretch of a bond to one of its atoms is too low, by up to about half where that atom is much the lighter. The layer is held still too, so the stretch of a heavy atom's bond to one of its light atoms can be several times too low. The layer's copies are spectators, and whatever the equation names is added to them. Every structure has that same count, which stay whole on the slab but are arranged anew, and its energy is taken against the layer alone, as its own search arranged it, which needn't be the lowest way. What is added can squeeze the spectators into the rest of a small cell, which can cost more than on a wide face at this coverage. Only a metal atom that is added, bare or in a complex, may bond to spectators, and not if one of its ligands is their like. Any other bond to one counts as another species, and so as another step. Whether such a layer would form, or last at a process's temperature, isn't tested here.", "the_layer_alone_in_rev-vdW-DF2": {"copies_by_their_bonds": {"C to 1 Rh (×3)": 3}}, "known_errors": ["Against 9 binding energies of H, O and small molecules on Ru, Rh and Ir, derived from measurements, the mean absolute error was 0.33 eV (29% of the mean size) in rev-vdW-DF2, 0.49 (43%) in r²SCAN+rVV10, 0.33 (29%) in optB88-vdW and 0.29 (25%) in RPBE. In rev-vdW-DF2, all of them were too strong. RPBE's error is mostly that of NH₃ and two alkanes, which it binds too weakly or not at all. In rev-vdW-DF2, 7 differences between them of over 0.2 eV (0.61 on average) were 25% off, and 100% had the right sign. So rev-vdW-DF2 missed our pass mark (0.2 eV and 25%, with differences under 50% off and 85% right in sign). Trends between faces are barely tested. No measured case had a halogen, a precursor or a large ligand, or was on Mo or a compound.", "That check is of clean faces. Among spectators only two values were checked, water's binding among O on Ru and CO's barrier to burning among O on Rh (with 0.44 of a layer, against the measured 0.5), and the mean absolute error was 0.18 eV (20% of the mean size) in rev-vdW-DF2, 0.33 (37%) in r²SCAN+rVV10, 0.18 (21%) in optB88-vdW and 0.27 (30%) in RPBE. These are too few for a pass.", "A lower arrangement may exist. A fragment that is no step's reactant has seldom had such a start.", "Of 161 random states and tops on covered faces, a search twice as long from another seed found one lower by over 0.1 eV for 29 (18%), by 1.12 eV at most, and only a higher one for 25. It found one for 1 of the 2 that had none.", "In 14 random cases with no spin in the narrower cells, VASP's r²SCAN+rVV10 gave the saddles' heights over their two ends within 0.008 eV of this program's on average (1.0% of their mean size), and 0.04 eV at worst."], "search": "The learned potential PET-MAD relaxed 68 starts, and then 48 changes to the lowest. Some were set aside, as it bonded to a spectator (6 starts); a spectator broke up (4 starts); it broke up (2 starts). Another learned potential relaxed the lowest again. DFT relaxed 5 of the proposed structures.", "reaction": "CH4(g) + H2O(g) → CH3O* + 1.5 H2(g)", "its_energy_eV": {"covered": {"rev-vdW-DF2": 0.73, "r²SCAN+rVV10": 0.73, "optB88-vdW": 0.6, "RPBE": 1.71, "range": "1.11 eV, 118% of their mean size (0.13 eV without RPBE)", "signs": "agree"}, "clean": {"rev-vdW-DF2": 0.4, "r²SCAN+rVV10": 0.38, "optB88-vdW": 0.31, "RPBE": 1.11}}, "rise_from_the_clean_face_eV": {"rev-vdW-DF2": 0.33, "r²SCAN+rVV10": 0.35, "optB88-vdW": 0.29, "RPBE": 0.6, "range": "0.31 eV, 79% of their mean size (0.06 eV without RPBE)", "signs": "agree"}, "in_rev-vdW-DF2": {"bonded": "O to 2 Rh", "bonded_on_the_clean_face": "O to 2 Rh", "bonds_to_the_slab_Å": {"O5–Rh(s)": [2.09, 2.1]}, "own_bonds_Å": {"C1–H2": 1.11, "C1–H3": 1.1, "C1–H4": 1.1, "C1–O5": 1.43}, "bader_charge_e": -0.46, "bader_charges_e": {"C1": 0.48, "H2": 0.02, "H3": 0.0, "H4": 0.01, "O5": -0.97}, "work_function_eV": {"the_layer_alone": 4.25, "with_it": 4.19}, "wavenumbers_cm-1": "102 120 129 233 316 342 983 1113 1125 1394 1412 1413 2840 2922 2954", "to_the_nearest_spectators_Å": ["O5–H(l) 2.17", "H3–H(l) 2.53", "H4–H(l) 2.67"], "structure_Å": "C1 0.00 0.00 2.12; H2 0.52 0.64 1.38; H3 -0.63 0.63 2.76; H4 0.75 -0.51 2.74; O5 -0.82 -0.98 1.48; Rh(s) -2.14 -0.46 -0.06; Rh(s) -0.06 -2.19 -0.06; H(l) -1.96 -2.74 2.02; H(l) -3.12 0.96 2.41; H(l) 1.00 -3.15 2.44"}, "run_times": ["a search for a fragment's layers with the learned potential PET-MAD (152 atoms): 5,100 s on 16 vCPUs (AMD EPYC).", "anneals by molecular dynamics, and relaxations with a learned potential, and not DFT (96 atoms): 37 s on one shared H100.", "relaxations with a learned potential, and not DFT, 2 runs (96 to 101 atoms): 2 s each on one shared H100.", "rev-vdW-DF2 relaxation of a slab in our DFT code, 9 runs (96 to 101 atoms): 112 to 557 s each on 16 vCPUs (AMD EPYC, Intel Xeon).", "rev-vdW-DF2 single point on a slab in our DFT code, with a search for lower electronic states, 4 runs (96 to 101 atoms): 27 to 535 s each on 16 vCPUs (AMD EPYC).", "a search for a fragment's poses with the learned potential PET-MAD (77 atoms): 242 s on 16 vCPUs (Intel Xeon).", "a search for a fragment's poses among spectators with the learned potential PET-MAD (101 atoms): 443 s on 16 vCPUs (Intel Xeon).", "r²SCAN+rVV10 single point on a slab in our DFT code, with a search for lower electronic states, 2 runs (96 to 101 atoms): 517 to 583 s each on 16 vCPUs (Intel Xeon).", "optB88-vdW single point on a slab in our DFT code, with a search for lower electronic states, 2 runs (96 to 101 atoms): 161 to 201 s each on 16 vCPUs (Intel Xeon).", "RPBE single point on a slab in our DFT code, with a search for lower electronic states, 2 runs (96 to 101 atoms): 42 to 71 s each on 16 vCPUs (AMD EPYC, Intel Xeon).", "rev-vdW-DF2 force constants of an adsorbate by finite differences in our DFT code (101 atoms): 507 s on 16 vCPUs (AMD EPYC)."]}